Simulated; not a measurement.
{"formula": "Ag6TcF12", "space_group": "R-3", "property": "plasma frequency and Fermi velocity", "method": {"name": "r²SCAN", "program": "The DFT code and BoltzTraP2 26.3.1", "known_error": "In our tests on 28 metals, its plasma frequencies missed the measured ones by 13% in the median and were mostly too high, most of all in the magnets Fe and FeSn, at 1.7 and 2.6 times the measured."}, "notes": ["BoltzTraP2 interpolated the bands from 376 irreducible k-points. The sums over the Fermi surface are at 300 K, without spin–orbit coupling. The plasma frequency is Drude's, unscreened. All electrons are taken to have one mean free path λ, which isn't calculated. Correlations that make electrons heavier are left out.", "These are the figures of the magnetic order that is given, and can change much with that order.", "The remaining notes are on the crystal's structure and ground state.", "Without a U, r²SCAN can turn an insulating oxide or halide with moments into a metal.", "r²SCAN can give a metal moments that are too large, or that the real one lacks, and can choose the wrong order."], "structure": {"cell": {"a": 10.083, "c": 9.726}, "sites": [["Ag", "18f", 0.0378, 0.248, 0.6474], ["Tc", "3a", 0, 0, 0], ["F", "18f", 0.0184, 0.2289, 0.396], ["F", "18f", 0.0575, 0.181, 0.8901]], "relaxed_in": "r²SCAN", "starting_structure": "a calculated one from the Alexandria database"}, "values": {"plasma_frequency_eV": 0.65, "rms_fermi_velocity_1e5_m_per_s": 0.77, "resistivity_times_mean_free_path_1e-16_ohm_m2": 94.4, "lowest_plasma_frequency_eV": 0.58, "highest_plasma_frequency_eV": 0.68, "resistivity_times_mean_free_path_along_best_axis_1e-16_ohm_m2": 89.8, "resistivity_times_mean_free_path_along_worst_axis_1e-16_ohm_m2": 105, "spin_polarisation_of_current_percent": 100}, "ground_state": {"method": "r²SCAN", "program": "dft", "energy_above_hull_meV_per_atom": 0, "magnetic_order": "ferromagnetic"}, "notes_on_the_results": {"notes": ["The plasma frequency is 0.68 eV in the ab plane and 0.58 along c, with a root mean square of 0.65.", "The resistivity times λ is 89.8 × 10⁻¹⁶ Ω m² in the ab plane and 105 along c, with a harmonic mean of 94.4.", "The mean plasma frequency is 0.65 eV for the majority spin and 0.00 eV for the minority spin, which add in squares. In these sums the two spins have 0.41 and 0.00 states per eV and atom. With one relaxation time, the current's spin polarisation is 100%, in favour of the majority spin.", "The remaining notes are on the crystal's structure and ground state.", "The ground state's Fermi level lies about 0.3 eV below a gap of about 1.7 eV, with 2 holes between them for every 19 atoms."]}, "run_times": {"this_property": ["r²SCAN single point with band energies, 5 runs (19 atoms, 324 k-points, spin-polarised): from 21 s (bands at 156 k-points) to 59 s (bands at 320 k-points) on 16 vCPUs, summing to 3.0 min.", "BoltzTraP2, band interpolation and Boltzmann transport, 3 runs (19 atoms, 10 bands): from 3 s (50 irreducible k-points) to 6 s (156 irreducible k-points) on 4 vCPUs (AMD EPYC), summing to 12 s.", "Together these used 49 vCPU-minutes."]}}